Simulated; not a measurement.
{"formula": "AgZn2GaO4", "space_group": "I-42m", "property": "point defect", "of": {"defect": "O vacancy"}, "method": {"name": "HSE06 supercell at one k-point, with the atoms held where r²SCAN left them after a search in PBEsol, and corrected for its size", "program": "VASP 6.6.1, with our DFT code for the band gap and the permittivities, and pydefect 0.10.1 for the correction", "known_error": "Seven anion vacancies' levels were 0.5 eV from measured ones on average."}, "notes": ["Charges from +2 to 0 were calculated, in a supercell of 64 atoms whose images lie 9.7 Å apart. There, at one mean-value k-point, away from Γ, VASP relaxed seven defect structures with PBEsol, and then, with r²SCAN, the best at each charge that the defect held. A relaxation stops, often at its first step in the second functional, once it is predicted to gain under 4 meV more in the first or 8 meV in the second, and that gain is counted. One that runs out of steps may have up to 50 meV left. The size correction (after Kumagai and Oba) uses a static permittivity of 9.4 to 10.9 by axis.", "The remaining notes are on the crystal's structure and ground state.", "r²SCAN puts Cu's and Ag's filled d levels too high, so such a compound's gap is typically 0.8 to 1.5 eV too narrow, and can close."], "caution": "Some of these results are doubtful; see the notes after them.", "structure": {"cell": {"a": 4.84, "c": 8.588}, "sites": [["Ag", "2a", 0, 0, 0], ["Zn", "4d", 0, 0.5, 0.25], ["Ga", "2b", 0, 0, 0.5], ["O", "8i", 0.2091, 0.2091, 0.3637]], "relaxed_in": "r²SCAN", "starting_structure": "a calculated one from the Alexandria database"}, "values": {"host_band_gap_eV": 1.65, "stable_charges": null, "transition_levels": [{"charges": "+2/0", "above_valence_band_eV": null, "below_conduction_band_eV": null}]}, "ground_state": {"method": "r²SCAN", "program": "our DFT code", "energy_above_hull_meV_per_atom": 79, "magnetic_order": "none"}, "notes_on_the_results": {"notes": ["VASP then ran HSE06 on two of the defect's structures and on the perfect cell, with the atoms held. Those are the states that were stable in r²SCAN or might become so, and the hybrid hasn't tested any other charge. The valence-band top is the perfect cell's highest level, moved by r²SCAN's step from its k-point to the true top, and the gap of 1.6 eV is HSE06's by our DFT code.", "As the Fermi level rises through the gap, the defect's charge seems to go from +2 to 0. (+2/0) isn't settled: at a charge of +1, not every starting structure settled in the search for a distortion that traps its electron. Whatever that state's energy, the charges +2 and 0 cross 0.85 eV above the valence-band top and 0.80 eV below the conduction-band bottom. The charge of 0 may not be stable at all, since the state at a charge of +1 may lie lower. No negative state was found to be stable in the gap.", "Counting from the valence-band top, the study from r²SCAN's energies, in the same gap, has (+2/0) unsettled at 0.78 eV.", "At a charge of +2, its nearest Ga (at first 1.85 Å away) moves about 0.5 Å outwards, and its 2 nearest Zn (at first 1.99 Å away) move about 0.5 Å outwards. At a charge of 0, its nearest Ga (at first 1.85 Å away) moves about 0.2 Å inwards, and its 2 nearest Zn (at first 1.99 Å away) move by under 0.05 Å on average.", "No run was made at a negative charge, since the search stops where PBEsol shows no level of the defect's own for more electrons, so such a state isn't ruled out. Not every starting structure settled in the search for a distortion that traps an electron at a charge of +2, so a lower state at a charge of +1 may have been missed."]}, "run_times": {"this_property": ["Our DFT code, r²SCAN single point (8 atoms, 5×5×5 k-mesh): 4 s on 4 vCPUs (AMD EPYC 9R45).", "Our DFT code, HSE06 single point (8 atoms, 6×6×6 k-mesh): 22 s on 16 vCPUs (AMD EPYC).", "Our DFT code, r²SCAN single point with band energies (8 atoms, 6×6×6 k-mesh, bands at 4 k-points): 7 s on 4 vCPUs (AMD EPYC).", "Our DFT code, r²SCAN DFPT Γ-point phonons, permittivity and Born charges with their ground state (8 atoms, 432 k-points, 12×12×12 k-mesh for the density and further k-points of its own for the field's response): 2.1 min on 16 vCPUs (AMD EPYC).", "pydefect, finite-size charge corrections, 6 runs: 1 to 2 s each on 4 vCPUs, summing to 11 s.", "Its runs, timed or not, include those on the perfect crystal, and the semilocal search for the defect's structures."]}}